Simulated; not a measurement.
{"formula": "LaWN3", "space_group": "Amm2", "property": "Bader charges", "method": {"name": "r²SCAN, with Bader's analysis of the density", "program": "our DFT code", "known_error": "In our tests on over 100 crystals, our DFT code's and VASP's mean charges of an element differed by 0.01 e in the median, and by about 0.3 e at most, in perchlorates, where our DFT code's match a calculation with all the electrons."}, "notes": ["Sites are numbered by element in the order of the structure's list, and are given only where an element's atoms differ by 0.05 e or more.", "A Bader charge is not an oxidation state: in a salt it's usually smaller, and in an alloy it also counts how the atoms share the space.", "Our own script averages the atoms' charges, and gives any maximum of the density on a bond between two like atoms of a non-metal or metalloid to those atoms.", "Electrons between the atoms, as in an electride, count as an atom's unless the density has a maximum there.", "The values leave out spin–orbit coupling."], "caution": "The crystal's structure or ground state is in some doubt; see the notes after the results.", "values": {"mean_charges_e": {"La": 2.01, "W": 2.58, "N": -1.53}, "charges_of_unlike_sites_e": {"N1": -1.57, "N2": -1.54, "N3": -1.56, "N4": -1.47}, "mean_basin_volumes_Å3": {"La": 18.1, "W": 9.8, "N": 12.7}}, "structure": {"cell": {"a": 3.941, "b": 7.826, "c": 8.579}, "sites": [["La", "2a", 0, 0, 0], ["La", "2a", 0, 0, 0.4813], ["W", "4e", 0.5, 0.2434, 0.7283], ["N", "2b", 0.5, 0, 0.215], ["N", "2b", 0.5, 0, 0.6547], ["N", "4d", 0, 0.2458, 0.685], ["N", "4e", 0.5, 0.2177, 0.9365]], "relaxed_in": "r²SCAN", "starting_structure": "a calculated one from the Materials Project"}, "ground_state": {"method": "r²SCAN", "program": "our DFT code", "energy_above_hull_meV_per_atom": 15, "magnetic_order": "none"}, "notes_on_the_results": {"notes": ["The remaining notes are on the crystal's structure and ground state.", "The crystal lies 15 meV per atom above another structure of this formula, one from the Materials Project in space group R3c.", "The ground state's bands, in r²SCAN, touch or overlap only slightly, and that functional can close a real gap."]}, "run_times": {"this_property": ["Our DFT code, r²SCAN single point with Bader charges (10 atoms, 686 k-points): 45 s on 4 vCPUs (AMD EPYC)."]}}